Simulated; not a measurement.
{"formula": "La5ScAg4", "space_group": "P4/mmm", "property": "orbital make-up of the electronic states", "method": {"name": "r²SCAN, with Löwdin's projections of the states", "program": "our DFT code", "known_error": "In our tests on 61 crystals, our DFT code and VASP agreed within 0.05 eV on a centre and 1 point on a share nine times in ten, but another choice of orbitals often changes a share by 10 to 60% of itself, and typically moves a centre by 0.1 eV, or by 0.3 for an early metal's d and 0.7 for a metal's p."}, "notes": ["Our DFT code projects the states on free atoms' orbitals, made orthogonal by Löwdin's method, and our own script averages over energy, so counts and shares are approximate.", "A shell's centre is the mean energy of the middle 80% of its filled states, over all its element's atoms, and its marks are the means around their 10% and 90% points. Its count includes its share of the bonds, so a formally empty shell has one too.", "Energies are from the Fermi level, and states are counted down to −12 eV, or −17 for La 5d and Sc 3d. A shell may have gaps between its marks, so its centre is a mean and needn't be a level. Weight in a distant band can pull a mark far out, and the centre too.", "Densities of states are of both spins, and are converged to about 5%, except beside narrow peaks and in dips. Those at the Fermi level are averaged over about 0.1 eV, so beside a steep edge they take in its tail.", "The rest of the states lies in shells that aren't named, such as most elements' outer s, or in no orbital, as between the atoms. Most metals' empty p shells aren't projected on, so their neighbours' counts and shares take in part of that weight.", "The d shells of La and Sc are wide enough to take in part of the neighbours' states, so their weight in the filled states and at the Fermi level can be too high.", "The f shell of La is empty in the free atom, so its count is mixed in from other states, and its weight in the filled states and at the Fermi level depends much on the projection."], "values": {"filled_shells": {"La 5d": {"electrons_per_atom": 2.3, "centre_eV": -1.49, "lower_mark_eV": -4.3, "upper_mark_eV": -0.2}, "La 4f": {"electrons_per_atom": 0.1, "centre_eV": -1.29, "lower_mark_eV": -5.0, "upper_mark_eV": -0.1}, "Sc 3d": {"electrons_per_atom": 1.6, "centre_eV": -0.74, "lower_mark_eV": -1.8, "upper_mark_eV": -0.2}, "Ag 4d": {"electrons_per_atom": 9.7, "centre_eV": -5.05, "lower_mark_eV": -5.3, "upper_mark_eV": -4.8}}, "states_at_the_fermi_level_per_eV_per_atom": 0.9, "mean_states_per_eV_per_atom_in_ranges_from_the_fermi_level": {"−1.5 to 0 eV": 0.77, "−0.3 to 0 eV": 0.85, "0 to 0.3 eV": 1.19, "0 to 1.5 eV": 1.51}, "shares_at_the_fermi_level_percent": {"La 5d": 61, "Sc 3d": 15, "La 4f": 7, "Ag 4d": 3, "the rest": 15}, "states_at_the_fermi_level_per_eV_per_atom_of_its_element": {"La 5d": 1.09, "La 4f": 0.12, "Sc 3d": 1.32, "Ag 4d": 0.067}}, "structure": {"cell": {"a": 3.823, "c": 19.493}, "sites": [["La", "1a", 0, 0, 0], ["La", "2g", 0, 0, 0.1948], ["La", "2g", 0, 0, 0.3891], ["Sc", "1d", 0.5, 0.5, 0.5], ["Ag", "2h", 0.5, 0.5, 0.0966], ["Ag", "2h", 0.5, 0.5, 0.2968]], "relaxed_in": "r²SCAN", "starting_structure": "a calculated one from the Alexandria database"}, "ground_state": {"method": "r²SCAN", "program": "our DFT code", "energy_above_hull_meV_per_atom": 32, "magnetic_order": "none"}, "notes_on_the_results": {"notes": ["Within 1.5 eV of the Fermi level the density of states, per eV and atom and averaged over about 0.1 eV, is highest (3.38) at the upper end of that range. Within 1.5 eV of the Fermi level it is lowest (0.23) at −1.45 eV."]}, "run_times": {"this_property": ["Our DFT code, r²SCAN single point with density of states (10 atoms, 243 k-points, 1,156-point k-mesh for the density of states): 24 s on 16 vCPUs (AMD EPYC)."]}}